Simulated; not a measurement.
{"reaction": "B(NEtMe)3 + HF → BF(NEtMe)2 + HNEtMe", "what": "Exchange of NEtMe in tris(ethylmethylamino)borane with HF, in the gas", "ligands": {"NEtMe": "ethylmethylamido"}, "about": "Each species is calculated as one uncharged molecule in vacuum, in its lowest form found, whatever its form in a real solid, liquid or vapour. Molecules are chosen to fill series, and some have never been made.", "series": ["Exchange of NEtMe in M(NEtMe)3 with HF, in the gas", "Exchange of X in BX3 with HF, in the gas", "Exchange of NEtMe in B(NEtMe)3 with a co-reactant, in the gas"], "method": {"program": "The DFT code, in Gaussian basis sets, with all electrons and scalar relativity (X2C).", "structures": "Shapes, conformers and spins were searched with the learned potential OrbMol-v2. The lowest few of each spin were then relaxed in PBE0-D3(BJ), which also gave the harmonic vibrations. That used x2c-TZVPPall on C and H, and the energies' basis on other atoms.", "energies": "Single points on those structures, each with a search for lower electronic states, in x2c-TZVPPall (quadruple zeta from K on) with added diffuse functions, and with no counterpoise correction. Open shells are unrestricted, and so is a singlet where that lowers it. Each species has the spin that is lowest in ωB97M-V, which is the main method. ωB97M(2) is a double hybrid.", "CCSD(T)": "On restricted Hartree–Fock orbitals, in x2c-TZVPPall, plus MP2's change on going to x2c-QZVPPall with added diffuse functions. Hf to Hg instead have cc-pwCVTZ-PP and cc-pwCVQZ-PP, with core potentials. The valence is correlated, with any shells just under it, and the rest is frozen. It isn't extrapolated to a complete basis.", "thermal_terms": "An ideal gas at 1 bar, of rigid rotors with PBE0-D3(BJ)'s unscaled harmonic vibrations. The entropy of modes under about 100 cm⁻¹ is damped by Grimme's formula. Only one conformer counts, so entropies and free energies of floppy molecules are rough. All the methods share these terms, and the spin–orbit shift.", "charges_and_bond_orders": "Intrinsic charges and spin populations come from the DFT code's own form of intrinsic atomic orbitals, and bond orders are Wiberg–Mayer indices in similar orbitals.", "spin_orbit_coupling": "Only degenerate radicals' first-order lowering is counted, from their PBE0 orbitals, or for a free atom from the DFT code's built-in PBE atom."}, "check_against_measurements": "This reaction counts as unchecked, as the check had too few cases like it. On 30 measured exchange enthalpies (nearly all the mean, per ligand, of replacing all of a centre's halides, methyls or hydrides with HF or water), ωB97M-V is off by a mean of 5 kJ/mol (11%), and passes the marks that were set beforehand.", "check_of_the_search": "Of 139 random reactions that were searched again, with 2.5 times the effort and other random starts, 0 of 263 species and 2 of 32 saddles came out over 4 kJ/mol lower. The largest fall in a barrier was 41 kJ/mol (13%). The reaction enthalpies moved by a mean of 0.1 kJ/mol (0.04%). That leaves out 1 whose repeat hadn't ended.", "products_less_reactants": {"enthalpy_at_298_K_kJ_per_mol": {"ωB97M-V": -64.1, "PBE0-D3(BJ)": -61.4, "r²SCAN-D4": -69.2, "ωB97M(2)": -62.3, "CCSD(T)": -60.5}, "agreement": "The 5 values agree on its sign. They span 9 kJ/mol, or 14% of ωB97M-V's.", "its_parts_kJ_per_mol": {"ωB97M-V electronic energy": -68.6, "spin–orbit shift": 0.0, "PBE0-D3(BJ) zero-point energy": 8.2, "heating to 298 K": -3.7}, "PBE0-D3(BJ)_entropy_at_298_K_J_per_mol_K": 54, "ωB97M-V_Gibbs_energy_at_1_bar_kJ_per_mol": {"298 K": -80, "500 K": -91, "700 K": -102}, "D3(BJ)_dispersion's_part_of_PBE0's_value_kJ_per_mol": 19.9}, "barrier": {"path": "One step, in the reactant's spin, in which one molecule of the co-reactant binds to the centre, and passes a hydrogen to the leaving ligand's donor atom. No other mechanism was searched, and one may be faster. Any complex of the two reactants isn't calculated here. Where a Lewis acid meets a base such as NH3 or H2O, the barrier from their complex can be higher by 100 kJ/mol or more.", "search": "It's the lowest found in 48 tries with the learned potential OrbMol-v2, refined in PBE0-D3(BJ). Only the potential's own saddle, which lies close by, was followed downhill to both sides.", "check_against_measurements": "This kind of step is unchecked, as the check had no such case. A check on 9 measured activation energies (of β-hydride elimination from alkyls of B, Al and Ga, and of the decay of SiH4, Si2H6 and GeH4) missed its marks, as only 5 gave a saddle in PBE0. With ωB97M-V added for such saddles, 9 of the same cases give one, and ωB97M-V is off by a mean of 10 kJ/mol (6.3%), and most on Si2H6, whose saddle lies under its products. Its changes between like molecules are 83% off, and too few are clear for a verdict.", "from_the_separate_reactants_to_the_saddle_without_tunnelling": {"enthalpy_at_298_K_kJ_per_mol": {"ωB97M-V": 40.1, "PBE0-D3(BJ)": 44.9, "r²SCAN-D4": 33.6, "ωB97M(2)": 43.3, "CCSD(T)": 48.9}, "agreement": "The 5 values agree on its sign. They span 15 kJ/mol, or 38% of ωB97M-V's.", "its_parts_kJ_per_mol": {"ωB97M-V electronic energy": 37.2, "spin–orbit shift": 0.0, "PBE0-D3(BJ) zero-point energy": 8.8, "heating to 298 K": -5.9}, "PBE0-D3(BJ)_entropy_at_298_K_J_per_mol_K": -146, "ωB97M-V_Gibbs_energy_at_1_bar_kJ_per_mol": {"298 K": 84, "500 K": 114, "700 K": 144}, "D3(BJ)_dispersion's_part_of_PBE0's_value_kJ_per_mol": -11.0}, "saddle_in_PBE0-D3(BJ)": {"imaginary_wavenumber_cm⁻¹": 391, "breaking": [{"bond": "F–H", "length_Å": 1.427, "order": 0.18}, {"bond": "B–N", "length_Å": 1.582, "order": 0.76}], "forming": [{"bond": "N–H", "length_Å": 1.095, "order": 0.62}, {"bond": "B–F", "length_Å": 2.101, "order": 0.2}], "moving_hydrogen's_intrinsic_charge_e": 0.37, "centre's_intrinsic_charge_e": 0.45, "atoms_Å": "B 0.000 0.000 0.000; C -0.938 -3.045 1.218; C 0.334 -2.277 0.895; N 0.183 -1.391 -0.241; C 0.127 -2.047 -1.518; H -1.246 -3.685 0.388; H -1.739 -2.337 1.436; H -0.787 -3.687 2.089; H 1.164 -2.973 0.710; H 0.606 -1.674 1.762; H 0.970 -2.742 -1.616; H -0.791 -2.627 -1.684; H 0.218 -1.325 -2.329; C -3.313 0.875 -1.785; C -2.023 0.093 -1.660; N -0.990 0.836 -0.907; C -0.433 1.964 -1.650; H -3.193 1.793 -2.362; H -3.697 1.128 -0.796; H -4.063 0.267 -2.292; H -1.626 -0.166 -2.644; H -2.203 -0.825 -1.106; H -0.022 1.609 -2.598; H -1.198 2.711 -1.857; H 0.368 2.417 -1.075; C 0.423 1.742 2.966; C 0.630 1.971 1.478; N 0.951 0.765 0.740; C 2.260 0.238 1.035; H 1.323 1.349 3.444; H -0.397 1.038 3.104; H 0.172 2.682 3.461; H 1.432 2.705 1.319; H -0.284 2.408 1.076; H 2.355 -0.143 2.059; H 2.492 -0.577 0.353; H 3.017 1.021 0.908; F -1.686 0.272 1.224; H -1.514 1.040 0.033"}}, "rates": {"method": "Transition-state theory for this one path, with no tunnelling or recrossing, for a free precursor molecule in 100 Pa of the co-reactant. It's capped where the step or its reverse would outrun the collisions of hard spheres 5 Å across. Where the two bind by over about 90 kJ/mol, most of the precursor can be held as their complex, and reacts more slowly than this. It's the forward rate alone, in the high-pressure limit, so a small molecule at a reactor's pressure can be far slower, and a surface far faster. The rates aren't checked against measurements, and an error of 10 kJ/mol changes one 8-fold at 300 °C. The methods share their entropies, whose error can be tenfold too, and isn't in the spread.", "200 °C": {"log10_of_the_rate_per_s": {"ωB97M-V": -2.1, "PBE0-D3(BJ)": -2.6, "r²SCAN-D4": -1.4, "ωB97M(2)": -2.5, "CCSD(T)": -3.1}, "spread_across_methods_in_powers_of_ten": 1.7, "in_ωB97M-V": {"set_by": "the saddle", "ΔH_kJ_per_mol": 39, "log10_of_the_prefactor_of_exp(−ΔH/RT)_per_s": 2.2}}, "300 °C": {"log10_of_the_rate_per_s": {"ωB97M-V": -1.3, "PBE0-D3(BJ)": -1.7, "r²SCAN-D4": -0.7, "ωB97M(2)": -1.6, "CCSD(T)": -2.1}, "spread_across_methods_in_powers_of_ten": 1.4, "in_ωB97M-V": {"set_by": "the saddle", "ΔH_kJ_per_mol": 38, "log10_of_the_prefactor_of_exp(−ΔH/RT)_per_s": 2.2}}, "400 °C": {"log10_of_the_rate_per_s": {"ωB97M-V": -0.7, "PBE0-D3(BJ)": -1.1, "r²SCAN-D4": -0.2, "ωB97M(2)": -0.9, "CCSD(T)": -1.4}, "spread_across_methods_in_powers_of_ten": 1.2, "in_ωB97M-V": {"set_by": "the saddle", "ΔH_kJ_per_mol": 38, "log10_of_the_prefactor_of_exp(−ΔH/RT)_per_s": 2.3}}}, "species": [{"species": "B(NEtMe)3", "name": "tris(ethylmethylamino)borane", "formula": "C9H24BN3", "spin": "singlet", "starts_relaxed": {"by the learned potential": 48, "by DFT, until clearly higher": 2}, "in_PBE0-D3(BJ)": {"bonds_to_the_centre": [{"ligand": "NEtMe", "count": 3, "distances_Å": {"B–N": 1.437}, "bond_order": 1.12, "relaxed_force_constant_N_per_m": 522, "ligand's_intrinsic_charge_e": -0.12}], "angles_degrees": {"N–B–N": [120]}, "centre's_charge_e": {"intrinsic": 0.35, "Bader": 2.24}, "dipole_moment_D": 0.03, "highest_filled_level_eV": -5.83, "orbital_gap_eV": 5.58, "zero_point_energy_kJ_per_mol": 891.3, "entropy_at_298_K_J_per_mol_K": 534, "strongest_harmonic_infrared_bands_[cm⁻¹,km/mol]": [[1318, 217], [1467, 324], [1534, 301], [2976, 210], [2991, 306]], "atoms_Å": "B 0.000 0.000 0.000; C -1.037 -3.088 1.459; C 0.193 -2.249 1.144; N 0.052 -1.436 -0.040; C -0.030 -2.179 -1.270; H -1.258 -3.803 0.664; H -1.912 -2.448 1.591; H -0.886 -3.656 2.379; H 1.065 -2.912 1.045; H 0.391 -1.589 1.989; H 0.814 -2.876 -1.352; H -0.949 -2.772 -1.365; H 0.014 -1.497 -2.118; C -3.258 1.019 -1.045; C -2.043 0.211 -1.478; N -0.795 0.717 -0.958; C -0.407 2.001 -1.480; H -3.213 2.048 -1.404; H -3.331 1.043 0.045; H -4.173 0.572 -1.440; H -2.008 0.177 -2.577; H -2.164 -0.815 -1.133; H -0.415 1.987 -2.578; H -1.063 2.822 -1.164; H 0.604 2.242 -1.155; C -0.001 1.857 3.048; C 0.323 1.962 1.565; N 0.767 0.719 0.979; C 2.045 0.257 1.454; H 0.873 1.577 3.638; H -0.778 1.108 3.217; H -0.361 2.816 3.429; H 1.085 2.742 1.418; H -0.571 2.289 1.034; H 2.038 -0.049 2.508; H 2.372 -0.597 0.863; H 2.800 1.048 1.352"}}, {"species": "HF", "name": "hydrogen fluoride", "formula": "HF", "smiles": "F", "spin": "singlet"}, {"species": "BF(NEtMe)2", "name": "bis(ethylmethylamino)fluoroborane", "formula": "C6H16BFN2", "spin": "singlet", "starts_relaxed": {"by the learned potential": 32, "by DFT, until clearly higher": 3}, "in_PBE0-D3(BJ)": {"bonds_to_the_centre": [{"ligand": "F", "count": 1, "distances_Å": {"B–F": 1.358}, "bond_order": 0.88, "relaxed_force_constant_N_per_m": 548, "ligand's_intrinsic_charge_e": -0.39}, {"ligand": "NEtMe", "count": 2, "distances_Å": {"B–N": 1.417}, "bond_order": 1.17, "relaxed_force_constant_N_per_m": 582, "ligand's_intrinsic_charge_e": -0.09}], "angles_degrees": {"F–B–N": [117], "N–B–N": [126]}, "centre's_charge_e": {"intrinsic": 0.57, "Bader": 2.31}, "dipole_moment_D": 1.74, "highest_filled_level_eV": -6.11, "orbital_gap_eV": 5.88, "zero_point_energy_kJ_per_mol": 606.5, "entropy_at_298_K_J_per_mol_K": 453, "strongest_harmonic_infrared_bands_[cm⁻¹,km/mol]": [[1319, 193], [1443, 218], [1569, 544], [3003, 257], [3049, 119]], "atoms_Å": "B 0.000 0.000 0.000; F 1.345 0.181 -0.061; C 0.042 -3.046 1.816; C 0.418 -2.414 0.485; N -0.465 -1.336 0.088; C -1.786 -1.759 -0.301; H 0.071 -2.303 2.615; H 0.740 -3.847 2.068; H -0.960 -3.478 1.790; H 0.414 -3.185 -0.298; H 1.433 -2.023 0.537; H -1.715 -2.642 -0.946; H -2.428 -2.025 0.547; H -2.285 -0.977 -0.870; C -0.923 2.927 -1.776; C -0.278 2.433 -0.491; N -0.806 1.165 -0.031; C -2.153 1.229 0.477; H -1.997 3.080 -1.658; H -0.486 3.881 -2.080; H -0.770 2.209 -2.584; H 0.796 2.323 -0.638; H -0.416 3.185 0.297; H -2.376 0.350 1.079; H -2.261 2.107 1.124; H -2.914 1.306 -0.308"}}, {"species": "HNEtMe", "name": "ethylmethylamine", "formula": "C3H9N", "smiles": "CCNC", "spin": "singlet"}], "run_times": ["search over shapes, conformers and spins, with the learned potential OrbMol-v2, 4 runs (2 to 37 atoms): 10 to 288 s each on 4 vCPUs (AMD EPYC).", "PBE0-D3(BJ) relaxations and vibrations, in the DFT code (37 atoms): 252 s on 16 vCPUs (AMD EPYC).", "single points in four functionals, with PBE0's charges and bond orders, in the DFT code, 2 runs (37 to 39 atoms): 185 to 274 s each on 16 vCPUs (AMD EPYC).", "PBE0-D3(BJ) relaxations and vibrations, in the DFT code, 2 runs (2 to 13 atoms): 4 to 25 s each on 4 vCPUs (AMD EPYC).", "single points in four functionals, with PBE0's charges and bond orders, in the DFT code, 2 runs (2 to 13 atoms): 9 to 39 s each on 4 vCPUs (AMD EPYC).", "PBE0-D3(BJ) relaxations and vibrations, in the DFT code (26 atoms): 204 s on 8 vCPUs (AMD EPYC).", "single points in four functionals, with PBE0's charges and bond orders, in the DFT code (26 atoms): 162 s on 8 vCPUs (AMD EPYC).", "CCSD(T) in a triple-zeta basis, and MP2 in a quadruple-zeta one, in the DFT code, 3 runs (26 to 39 atoms): 27 to 79 s each on one H200.", "CCSD(T) in a triple-zeta basis, and MP2 in a quadruple-zeta one, in the DFT code (2 atoms): 3 s on 4 vCPUs (AMD EPYC).", "CCSD(T) in a triple-zeta basis, and MP2 in a quadruple-zeta one, in the DFT code (13 atoms): 26 s on 8 vCPUs (AMD EPYC).", "search for the saddle point, with the learned potential OrbMol-v2 (39 atoms): 1,496 s on 4 vCPUs (AMD EPYC).", "PBE0-D3(BJ) saddle search and vibrations, in the DFT code (39 atoms): 211 s on 16 vCPUs (AMD EPYC)."]}